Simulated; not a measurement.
{"formula": "MnN2Cl2", "space_group": "C2/m", "property": "effective masses", "method": {"name": "r²SCAN+rVV10 without spin–orbit coupling or phonons, as the bare bands' conductivity masses, averaged over each edge's carriers at 300 K", "program": "The DFT code and BoltzTraP2 26.3.1"}, "notes": ["The layers lie in the ab plane.", "A carrier's mass is the harmonic mean over directions.", "The distance to the next band is the least at one k-point, among the states within 0.1 eV of the edge.", "The moments are held in their order, which a real crystal may have lost at 300 K. Another order, even of nearly the same energy, can halve or double a heavy mass.", "Values are capped at 50 mₑ. A heavier mass is only rough, and the interpolation's noise can make it far too light.", "The magnetic cell is 4 times as large as the crystal's primitive cell. That folds the bands, so the next band can be the same one, brought from another wavevector.", "The remaining notes are on the crystal's structure and ground state.", "Without a U, the gap in r²SCAN+rVV10 of a compound with moments on an open d shell can be several times too narrow.", "r²SCAN+rVV10 can choose the wrong magnetic order, or give one to a crystal that really has none."], "caution": "Some of these results are doubtful; see the notes after them.", "structure": {"cell": {"a": 6.36, "b": 3.653, "c": 9.273, "beta": 96.99}, "sites": [["Mn", "2a", 0, 0, 0], ["N", "4i", 0.0502, 0, 0.4561], ["Cl", "4i", 0.3594, 0, 0.151]], "relaxed_in": "r²SCAN+rVV10", "starting_structure": "a calculated one from the Alexandria database"}, "values": {"electron_mass_mₑ": 6.6, "electron_masses_by_direction_mₑ": {"along a": 2.4, "along b": 35, "normal to the ab plane": "over 50"}, "electron_mass_within_layers_mₑ": 4.4, "electron_density_of_states_mass_mₑ": 13, "effective_density_of_conduction_states_at_300_K_per_cm3": 1.2e+21, "distance_to_the_next_conduction_band_of_its_spin_eV": 0.0, "hole_mass_mₑ": 3.8, "hole_masses_by_direction_mₑ": {"along b": 1.3, "at 2° from a": "over 50", "at 2° from the normal to the ab plane": "over 50"}, "hole_mass_within_layers_mₑ": 2.6, "hole_density_of_states_mass_mₑ": 9.7, "effective_density_of_valence_states_at_300_K_per_cm3": 7.5e+20, "distance_to_the_next_valence_band_of_its_spin_eV": 0.0}, "ground_state": {"method": "r²SCAN+rVV10", "program": "dft", "energy_above_hull_meV_per_atom": 5, "magnetic_order": "antiferromagnetic"}, "notes_on_the_results": {"notes": ["Electrons: 2.36 mₑ along a, 35.3 along b and 530 normal to the ab plane, with a harmonic mean of 6.62. Within the layers the mass runs from 2.36 mₑ along a to 35.3 along b, with a harmonic mean of 4.43. Their density-of-states mass, with all bands and valleys, is 12.9 mₑ. At the edge's own wavevector, the next band of its spin lies 0.02 eV higher. Among the states within 0.1 eV of the edge, that vertical distance falls to zero.", "Holes: 1.31 mₑ along b, 63 at 2° from a and 530 at 2° from the normal to the ab plane, with a harmonic mean of 3.85. Within the layers the mass runs from 1.31 mₑ along b to 64 along a, with a harmonic mean of 2.57, or 2.56 with the heavier counted as 50. Their density-of-states mass, with all bands and valleys, is 9.66 mₑ. At the edge's own wavevector, the next band of its spin lies 0.05 eV lower. Among the states within 0.1 eV of the edge, that vertical distance falls to zero.", "A check of the slopes at some points suggests that the interpolation makes the electrons about 7% too light.", "The remaining notes are on the crystal's structure and ground state.", "In its magnetic order, a distortion shifts atoms by up to 0.01 Å, which is averaged out in the structure that is given."], "on_the_method": {"known_error": "We have no test on magnets or on bands as narrow as its electrons' and holes', whose masses depend strongly on the functional, and whose real carriers often hop as small polarons."}}, "run_times": {"this_property": ["r²SCAN+rVV10 single point with band energies, 6 runs (20 atoms, 96 k-points, spin-polarised): from 9 s (bands at 2 k-points) to 46 s (bands at 44 k-points) on 16 vCPUs (AMD EPYC), summing to 3.0 min.", "BoltzTraP2, band interpolation and Boltzmann transport (20 atoms, 20 bands, 557 irreducible k-points): 8 s on 4 vCPUs (Intel Xeon).", "Together these used 48 vCPU-minutes."]}}